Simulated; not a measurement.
{"material": "amorphous Hf₀.₅Y₀.₅O₁.₅N₀.₁₇ on 4H-SiC", "family": "amorphous insulators on GaN and silicon carbide", "design": {"channel": "4H-SiC", "host": "Y", "guest": "Hf", "share": 0.5, "nitrogen": 0.1}, "what": "one periodic stack of amorphous Hf₀.₅Y₀.₅O₁.₅N₀.₁₇ and 4H-SiC(0001), with two interfaces", "formula": "Hf17Y17C120H24N7O61Si120", "method": "Quenched from the melt with the learned potential PET-MAD, and partly relaxed in r²SCAN with the channel's inner planes held. The barriers use this stack's line-up, HSE06 edges for the channel, and dielectric-dependent PBE0 edges for the vibrating glass. The channel is two mirrored halves, whose backs are capped with hydrogen and face each other across a gap.", "check_against_measurements": {"summary": "Barriers for holes were compared with 18 photoemission values from three groups, mostly of simple oxides on GaN. A change of insulator within one group's values was 0.63 eV off, against 1.03 eV for predicting no change, but among the metal oxides alone it was hardly better than predicting no change. Barriers for electrons failed the same check (1.6 eV off, no better than no change), and oxynitrides, the interface's own dipole and the other properties are unchecked.", "properties": {"barrier for holes": {"bar": "missed, with an error in a change of 0.63 eV, where 0.5 was allowed and predicting no change gives 1.03", "least_change_taken_as_resolved": "0.65 eV"}}, "failed": {"barrier for electrons": "an error in a change of 1.63 eV, against a bar of 0.50 and 1.60 for predicting no change"}}, "known_limit": "Against 12 measured cases on GaN and SiC, ten of this method's conduction edges were within about 0.8 eV, as often high as low. MgO's was about 3 eV too low, and that of an oxide of Al and Ti 1.5 eV too high. So a change in the barrier for electrons between insulators was no better than predicting none.", "caveats": ["By our own rule, a cell is partly crystallised if its cations' strongest Bragg peak is over half a perfect crystal's. Glassy ones have 0.15 to 0.4 of it, and some lie between.", "The hybrid's gaps of these glasses can miss those of real films by about 2 eV either way. Silica's is 9.9 eV against a measured 8.9 (Afanas'ev and Stesmans, 2000), and MgO's barriers on GaN are 2.3 eV for holes and 0.1 for electrons, against a measured 1.2 and 2.8 (Supardan and colleagues, 2019)."], "against_photoemission": "This very pair wasn't compared. In the check's Al₂Hf₂O₇ on 4H-SiC, the insulator's conduction edge over the channel's valence edge is 0.24 eV below one group's measured value, and the barrier for holes is 1.01 eV above one group's measured value. In the check's HfO₂ on 4H-SiC, the insulator's conduction edge over the channel's valence edge is 0.23 eV above one group's measured value, and the barrier for holes is 0.57 eV above one group's measured value. Nitrogen moves the valence edge, and this design may miss by another amount.", "quench_ps": 13.8, "partly_crystallised": false, "strongest_bragg_peak_of_the_cations": 0.266, "barriers_ev": {"electrons": 0.295, "holes": 1.555}, "r2scan_gap_at_one_k_point_ev": 2.473, "largest_force_left_ev_angstrom": 0.153, "structure_from_learned_potential": {"lattice_angstrom": [[9.228, 5.328, 0.0], [-9.228, 5.328, 0.0], [0.0, 0.0, 44.499]], "sites_fractional": [["Si", 0.9993, 0.502, 0.6143], ["Si", 0.1665, 0.835, 0.6177], ["Si", 0.9998, 0.0015, 0.6154], ["Si", 0.165, 0.3329, 0.6154], ["Si", 0.3316, 0.67, 0.6168], ["Si", 0.3291, 0.1662, 0.6148], ["Si", 0.4995, 0.4974, 0.6157], ["Si", 0.6649, 0.8351, 0.6153], ["Si", 0.4999, 0.0032, 0.6165], ["Si", 0.661, 0.3298, 0.6141], ["Si", 0.8317, 0.6676, 0.6146], ["Si", 0.8338, 0.1691, 0.6169], ["C", 0.1666, 0.6698, 0.6019], ["C", 0.3321, 0.0002, 0.6023], ["C", 0.1646, 0.1674, 0.6011], ["C", 0.3324, 0.502, 0.6028], ["C", 0.4975, 0.8353, 0.6021], ["C", 0.4961, 0.331, 0.6007], ["C", 0.665, 0.6672, 0.6015], ["C", 0.8335, 0.0018, 0.602], ["C", 0.6663, 0.166, 0.6016], ["C", 0.8298, 0.499, 0.6014], ["C", 0.0007, 0.8346, 0.6022], ["C", 0.9998, 0.3345, 0.6017], ["Si", 0.1672, 0.6677, 0.5594], ["Si", 0.3331, 0.9997, 0.5595], ["Si", 0.1662, 0.1668, 0.5589], ["Si", 0.3331, 0.5007, 0.5597], ["Si", 0.4992, 0.8336, 0.5595], ["Si", 0.4991, 0.3328, 0.5588], ["Si", 0.6663, 0.6668, 0.5592], ["Si", 0.8334, 0.0004, 0.5594], ["Si", 0.6665, 0.166, 0.5592], ["Si", 0.8326, 0.4997, 0.559], ["Si", 0.0005, 0.8337, 0.5594], ["Si", 0.9999, 0.3332, 0.5592], ["C", 0.1667, 0.5, 0.5452], ["C", 0.3333, 0.8333, 0.5452], ["C", 0.1667, 1.0, 0.5452], ["C", 0.3333, 0.3333, 0.5452], ["C", 0.5, 0.6667, 0.5452], ["C", 0.5, 0.1667, 0.5452], ["C", 0.6667, 0.5, 0.5452], ["C", 0.8333, 0.8333, 0.5452], ["C", 0.6667, 1.0, 0.5452], ["C", 0.8333, 0.3333, 0.5452], ["C", 0.0, 0.6667, 0.5452], ["C", 0.0, 0.1667, 0.5452], ["Si", 0.1667, 0.5, 0.5027], ["Si", 0.3333, 0.8333, 0.5027], ["Si", 0.1667, 1.0, 0.5027], ["Si", 0.3333, 0.3333, 0.5027], ["Si", 0.5, 0.6667, 0.5027], ["Si", 0.5, 0.1667, 0.5027], ["Si", 0.6667, 0.5, 0.5027], ["Si", 0.8333, 0.8333, 0.5027], ["Si", 0.6667, 1.0, 0.5027], ["Si", 0.8333, 0.3333, 0.5027], ["Si", 0.0, 0.6667, 0.5027], ["Si", 0.0, 0.1667, 0.5027], ["C", 0.1667, 0.6667, 0.4885], ["C", 0.3333, 0.0, 0.4885], ["C", 0.1667, 0.1667, 0.4885], ["C", 0.3333, 0.5, 0.4885], ["C", 0.5, 0.8333, 0.4885], ["C", 0.5, 0.3333, 0.4885], ["C", 0.6667, 0.6667, 0.4885], ["C", 0.8333, 0.0, 0.4885], ["C", 0.6667, 0.1667, 0.4885], ["C", 0.8333, 0.5, 0.4885], ["C", 0.0, 0.8333, 0.4885], ["C", 0.0, 0.3333, 0.4885], ["Si", 0.1667, 0.6667, 0.4461], ["Si", 0.3333, 0.0, 0.4461], ["Si", 0.1667, 0.1667, 0.4461], ["Si", 0.3333, 0.5, 0.4461], ["Si", 0.5, 0.8333, 0.4461], ["Si", 0.5, 0.3333, 0.4461], ["Si", 0.6667, 0.6667, 0.4461], ["Si", 0.8333, 0.0, 0.4461], ["Si", 0.6667, 0.1667, 0.4461], ["Si", 0.8333, 0.5, 0.4461], ["Si", 0.0, 0.8333, 0.4461], ["Si", 0.0, 0.3333, 0.4461], ["C", 1.0, 0.5, 0.4321], ["C", 0.1667, 0.8333, 0.4321], ["C", 0.0, 0.0, 0.4321], ["C", 0.1667, 0.3333, 0.4321], ["C", 0.3333, 0.6667, 0.4321], ["C", 0.3333, 0.1667, 0.4321], ["C", 0.5, 0.5, 0.4321], ["C", 0.6667, 0.8333, 0.4321], ["C", 0.5, 1.0, 0.4321], ["C", 0.6667, 0.3333, 0.4321], ["C", 0.8333, 0.6667, 0.4321], ["C", 0.8333, 0.1667, 0.4321], ["Si", 1.0, 0.5, 0.3895], ["Si", 0.1667, 0.8333, 0.3895], ["Si", 0.0, 0.0, 0.3895], ["Si", 0.1667, 0.3333, 0.3895], ["Si", 0.3333, 0.6667, 0.3895], ["Si", 0.3333, 0.1667, 0.3895], ["Si", 0.5, 0.5, 0.3895], ["Si", 0.6667, 0.8333, 0.3895], ["Si", 0.5, 1.0, 0.3895], ["Si", 0.6667, 0.3333, 0.3895], ["Si", 0.8333, 0.6667, 0.3895], ["Si", 0.8333, 0.1667, 0.3895], ["C", 0.1667, 0.6667, 0.3753], ["C", 0.3333, 0.0, 0.3753], ["C", 0.1667, 0.1667, 0.3753], ["C", 0.3333, 0.5, 0.3753], ["C", 0.5, 0.8333, 0.3753], ["C", 0.5, 0.3333, 0.3753], ["C", 0.6667, 0.6667, 0.3753], ["C", 0.8333, 0.0, 0.3753], ["C", 0.6667, 0.1667, 0.3753], ["C", 0.8333, 0.5, 0.3753], ["C", 0.0, 0.8333, 0.3753], ["C", 0.0, 0.3333, 0.3753], ["H", 0.1667, 0.6667, 0.3513], ["H", 0.3333, 0.0, 0.3513], ["H", 0.1667, 0.1667, 0.3513], ["H", 0.3333, 0.5, 0.3513], ["H", 0.5, 0.8333, 0.3513], ["H", 0.5, 0.3333, 0.3513], ["H", 0.6667, 0.6667, 0.3513], ["H", 0.8333, 0.0, 0.3513], ["H", 0.6667, 0.1667, 0.3513], ["H", 0.8333, 0.5, 0.3513], ["H", 0.0, 0.8333, 0.3513], ["H", 0.0, 0.3333, 0.3513], ["Si", 0.0065, 0.5058, 0.9988], ["Si", 0.1727, 0.8382, 0.9989], ["Si", 0.0003, 0.0008, 0.9995], ["Si", 0.1695, 0.3379, 0.9994], ["Si", 0.3372, 0.6738, 0.9996], ["Si", 0.3359, 0.1714, 0.0006], ["Si", 0.5063, 0.5011, 0.999], ["Si", 0.6668, 0.8351, 0.0004], ["Si", 0.5019, 0.0035, 0.9989], ["Si", 0.6746, 0.3367, 0.0014], ["Si", 0.8401, 0.6681, 0.9973], ["Si", 0.8372, 0.1679, 0.0015], ["C", 0.1704, 0.6711, 0.014], ["C", 0.3367, 0.0035, 0.0137], ["C", 0.1663, 0.1691, 0.0136], ["C", 0.3384, 0.5036, 0.0128], ["C", 0.5028, 0.8383, 0.0139], ["C", 0.5056, 0.3363, 0.014], ["C", 0.6717, 0.6685, 0.0129], ["C", 0.835, 0.0003, 0.0145], ["C", 0.6691, 0.1673, 0.0143], ["C", 0.8392, 0.5045, 0.0138], ["C", 0.0035, 0.8355, 0.0128], ["C", 0.0035, 0.3374, 0.0137], ["Si", 0.1671, 0.6675, 0.0563], ["Si", 0.3338, 0.0001, 0.0563], ["Si", 0.1661, 0.1669, 0.0564], ["Si", 0.3343, 0.5006, 0.056], ["Si", 0.5003, 0.8343, 0.0565], ["Si", 0.5011, 0.3341, 0.0566], ["Si", 0.6677, 0.6667, 0.056], ["Si", 0.8336, 0.9998, 0.0568], ["Si", 0.6666, 0.1664, 0.0568], ["Si", 0.8347, 0.5015, 0.0564], ["Si", 0.0004, 0.8334, 0.0559], ["Si", 0.0009, 0.3345, 0.0564], ["C", 0.1667, 0.5, 0.0706], ["C", 0.3333, 0.8333, 0.0706], ["C", 0.1667, 1.0, 0.0706], ["C", 0.3333, 0.3333, 0.0706], ["C", 0.5, 0.6667, 0.0706], ["C", 0.5, 0.1667, 0.0706], ["C", 0.6667, 0.5, 0.0706], ["C", 0.8333, 0.8333, 0.0706], ["C", 0.6667, 1.0, 0.0706], ["C", 0.8333, 0.3333, 0.0706], ["C", 0.0, 0.6667, 0.0706], ["C", 0.0, 0.1667, 0.0706], ["Si", 0.1667, 0.5, 0.1132], ["Si", 0.3333, 0.8333, 0.1132], ["Si", 0.1667, 1.0, 0.1132], ["Si", 0.3333, 0.3333, 0.1132], ["Si", 0.5, 0.6667, 0.1132], ["Si", 0.5, 0.1667, 0.1132], ["Si", 0.6667, 0.5, 0.1132], ["Si", 0.8333, 0.8333, 0.1132], ["Si", 0.6667, 1.0, 0.1132], ["Si", 0.8333, 0.3333, 0.1132], ["Si", 0.0, 0.6667, 0.1132], ["Si", 0.0, 0.1667, 0.1132], ["C", 0.1667, 0.6667, 0.1273], ["C", 0.3333, 0.0, 0.1273], ["C", 0.1667, 0.1667, 0.1273], ["C", 0.3333, 0.5, 0.1273], ["C", 0.5, 0.8333, 0.1273], ["C", 0.5, 0.3333, 0.1273], ["C", 0.6667, 0.6667, 0.1273], ["C", 0.8333, 0.0, 0.1273], ["C", 0.6667, 0.1667, 0.1273], ["C", 0.8333, 0.5, 0.1273], ["C", 0.0, 0.8333, 0.1273], ["C", 0.0, 0.3333, 0.1273], ["Si", 0.1667, 0.6667, 0.1698], ["Si", 0.3333, 0.0, 0.1698], ["Si", 0.1667, 0.1667, 0.1698], ["Si", 0.3333, 0.5, 0.1698], ["Si", 0.5, 0.8333, 0.1698], ["Si", 0.5, 0.3333, 0.1698], ["Si", 0.6667, 0.6667, 0.1698], ["Si", 0.8333, 0.0, 0.1698], ["Si", 0.6667, 0.1667, 0.1698], ["Si", 0.8333, 0.5, 0.1698], ["Si", 0.0, 0.8333, 0.1698], ["Si", 0.0, 0.3333, 0.1698], ["C", 1.0, 0.5, 0.1838], ["C", 0.1667, 0.8333, 0.1838], ["C", 0.0, 0.0, 0.1838], ["C", 0.1667, 0.3333, 0.1838], ["C", 0.3333, 0.6667, 0.1838], ["C", 0.3333, 0.1667, 0.1838], ["C", 0.5, 0.5, 0.1838], ["C", 0.6667, 0.8333, 0.1838], ["C", 0.5, 1.0, 0.1838], ["C", 0.6667, 0.3333, 0.1838], ["C", 0.8333, 0.6667, 0.1838], ["C", 0.8333, 0.1667, 0.1838], ["Si", 1.0, 0.5, 0.2263], ["Si", 0.1667, 0.8333, 0.2263], ["Si", 0.0, 0.0, 0.2263], ["Si", 0.1667, 0.3333, 0.2263], ["Si", 0.3333, 0.6667, 0.2263], ["Si", 0.3333, 0.1667, 0.2263], ["Si", 0.5, 0.5, 0.2263], ["Si", 0.6667, 0.8333, 0.2263], ["Si", 0.5, 1.0, 0.2263], ["Si", 0.6667, 0.3333, 0.2263], ["Si", 0.8333, 0.6667, 0.2263], ["Si", 0.8333, 0.1667, 0.2263], ["C", 0.1667, 0.6667, 0.2405], ["C", 0.3333, 0.0, 0.2405], ["C", 0.1667, 0.1667, 0.2405], ["C", 0.3333, 0.5, 0.2405], ["C", 0.5, 0.8333, 0.2405], ["C", 0.5, 0.3333, 0.2405], ["C", 0.6667, 0.6667, 0.2405], ["C", 0.8333, 0.0, 0.2405], ["C", 0.6667, 0.1667, 0.2405], ["C", 0.8333, 0.5, 0.2405], ["C", 0.0, 0.8333, 0.2405], ["C", 0.0, 0.3333, 0.2405], ["H", 0.1667, 0.6667, 0.2645], ["H", 0.3333, 0.0, 0.2645], ["H", 0.1667, 0.1667, 0.2645], ["H", 0.3333, 0.5, 0.2645], ["H", 0.5, 0.8333, 0.2645], ["H", 0.5, 0.3333, 0.2645], ["H", 0.6667, 0.6667, 0.2645], ["H", 0.8333, 0.0, 0.2645], ["H", 0.6667, 0.1667, 0.2645], ["H", 0.8333, 0.5, 0.2645], ["H", 0.0, 0.8333, 0.2645], ["H", 0.0, 0.3333, 0.2645], ["O", 0.3538, 0.8948, 0.8497], ["Y", 0.1314, 0.4711, 0.6843], ["Y", 0.3096, 0.0548, 0.9289], ["O", 0.1609, 0.5677, 0.8398], ["Hf", 0.1977, 0.7664, 0.7594], ["Hf", 0.0477, 0.2383, 0.8144], ["N", 0.8495, 0.6692, 0.9576], ["Hf", 0.3402, 0.8527, 0.6851], ["O", 0.1797, 0.8445, 0.9617], ["O", 0.073, 0.2429, 0.7171], ["O", 0.8779, 0.6577, 0.7116], ["Hf", 0.16, 0.1722, 0.684], ["O", 0.4807, 0.5629, 0.7845], ["O", 0.8791, 0.9657, 0.9041], ["O", 0.1687, 0.3457, 0.9619], ["O", 0.8331, 0.1713, 0.6532], ["O", 0.1681, 0.6285, 0.9022], ["O", 0.5479, 0.831, 0.8837], ["O", 0.1889, 0.7366, 0.7146], ["O", 0.6462, 0.32, 0.651], ["Y", 0.8794, 0.7842, 0.8082], ["O", 0.3332, 0.181, 0.9647], ["O", 0.8006, 0.8731, 0.7016], ["Y", 0.3461, 0.4128, 0.7426], ["O", 0.7706, 0.341, 0.7669], ["O", 0.1595, 0.3212, 0.6529], ["O", 0.3278, 0.6777, 0.6545], ["O", 0.5148, 0.4587, 0.8532], ["O", 0.8376, 0.6696, 0.6517], ["Hf", 0.8051, 0.8173, 0.9384], ["O", 0.428, 0.0465, 0.7094], ["O", 0.5431, 0.2177, 0.9144], ["Hf", 0.588, 0.6704, 0.8679], ["N", 0.334, 0.7016, 0.7708], ["O", 0.5111, 0.4969, 0.9615], ["O", 0.1727, 0.839, 0.655], ["O", 0.0905, 0.991, 0.7097], ["O", 0.0888, 0.893, 0.8292], ["Y", 0.7692, 0.0376, 0.8724], ["Y", 0.5214, 0.6483, 0.6829], ["Y", 0.0531, 0.9768, 0.8729], ["O", 0.779, 0.818, 0.8485], ["N", 0.0448, 0.3893, 0.7819], ["Y", 0.8217, 0.4783, 0.6808], ["O", 0.9996, 0.5069, 0.6508], ["O", 0.6575, 0.8369, 0.6515], ["O", 0.837, 0.1651, 0.9645], ["O", 0.6404, 0.3463, 0.7119], ["O", 0.661, 0.6561, 0.9089], ["O", 0.0042, 0.6609, 0.7809], ["Hf", 0.9416, 0.8263, 0.6847], ["O", 0.4866, 0.2008, 0.8085], ["O", 0.7831, 0.7847, 0.7651], ["Y", 0.9698, 0.4202, 0.8787], ["O", 0.3512, 0.5225, 0.8872], ["O", 0.5024, 0.832, 0.7051], ["Hf", 0.6776, 0.1744, 0.9382], ["O", 0.4987, 0.3485, 0.762], ["Y", 0.9283, 0.997, 0.7447], ["Hf", 0.485, 0.2196, 0.6838], ["O", 0.9782, 0.0531, 0.793], ["Hf", 0.5024, 0.4011, 0.8091], ["Y", 0.71, 0.0136, 0.6875], ["Hf", 0.9026, 0.4539, 0.8009], ["Y", 0.5243, 0.1645, 0.7586], ["O", 0.3498, 0.272, 0.7051], ["Hf", 0.2982, 0.5626, 0.8057], ["O", 0.0123, 0.0057, 0.6528], ["N", 0.8292, 0.2085, 0.9046], ["Hf", 0.039, 0.6747, 0.9321], ["O", 0.5674, 0.5956, 0.7273], ["O", 0.8685, 0.3208, 0.835], ["O", 0.3046, 0.9689, 0.776], ["O", 0.667, 0.8358, 0.9633], ["O", 0.5074, 0.016, 0.9613], ["N", 0.7636, 0.0725, 0.7392], ["O", 0.0985, 0.8656, 0.9072], ["Y", 0.7217, 0.5489, 0.7493], ["O", 0.498, 0.0112, 0.654], ["Y", 0.0066, 0.1764, 0.9313], ["Y", 0.5635, 0.7711, 0.7533], ["O", 0.7347, 0.5297, 0.8037], ["Hf", 0.307, 0.013, 0.8242], ["Y", 0.349, 0.5276, 0.9378], ["Y", 0.6635, 0.4635, 0.928], ["O", 0.5029, 0.4875, 0.6517], ["O", 0.6947, 0.3384, 0.9642], ["O", 0.4463, 0.6807, 0.8362], ["O", 0.9815, 0.995, 0.9619], ["O", 0.2124, 0.1995, 0.9073], ["O", 0.0169, 0.5213, 0.9622], ["Hf", 0.2739, 0.3135, 0.8673], ["O", 0.3423, 0.6835, 0.9632], ["O", 0.9389, 0.4099, 0.7101], ["N", 0.0444, 0.2034, 0.8599], ["O", 0.3188, 0.1658, 0.652], ["Hf", 0.9105, 0.287, 0.7446], ["O", 0.8722, 0.5267, 0.9042], ["Hf", 0.3237, 0.7149, 0.8693], ["N", 0.2685, 0.3461, 0.8147], ["O", 0.318, 0.5297, 0.7078], ["O", 0.2877, 0.1347, 0.8563]]}, "structure_after_r2scan": {"lattice_angstrom": [[9.228, 5.328, 0.0], [-9.228, 5.328, 0.0], [0.0, 0.0, 44.499]], "sites_fractional": [["Si", 0.9983, 0.4991, 0.6149], ["Si", 0.1642, 0.832, 0.6179], ["Si", 0.9976, 0.9987, 0.6156], ["Si", 0.1634, 0.3304, 0.616], ["Si", 0.3307, 0.6671, 0.6167], ["Si", 0.3278, 0.1637, 0.6148], ["Si", 0.4974, 0.4944, 0.6157], ["Si", 0.6634, 0.8323, 0.6154], ["Si", 0.4985, 0.0013, 0.6164], ["Si", 0.6595, 0.3277, 0.6141], ["Si", 0.8291, 0.6636, 0.6149], ["Si", 0.8315, 0.1665, 0.6171], ["C", 0.1653, 0.6673, 0.6023], ["C", 0.3303, 0.9977, 0.6024], ["C", 0.1631, 0.1651, 0.6015], ["C", 0.3307, 0.4994, 0.6029], ["C", 0.4964, 0.8334, 0.6022], ["C", 0.4949, 0.3289, 0.6007], ["C", 0.6635, 0.6647, 0.6016], ["C", 0.8318, 0.9995, 0.6022], ["C", 0.6648, 0.1641, 0.6016], ["C", 0.8292, 0.4966, 0.6016], ["C", 0.9984, 0.8317, 0.6025], ["C", 0.9984, 0.332, 0.602], ["Si", 0.1669, 0.6673, 0.5596], ["Si", 0.3327, 0.9991, 0.5596], ["Si", 0.1659, 0.1665, 0.5591], ["Si", 0.3326, 0.5001, 0.5598], ["Si", 0.499, 0.8334, 0.5595], ["Si", 0.4989, 0.3324, 0.5588], ["Si", 0.6661, 0.6663, 0.5593], ["Si", 0.8332, 0.0001, 0.5596], ["Si", 0.6663, 0.1657, 0.5593], ["Si", 0.8324, 0.4992, 0.5591], ["Si", 0.0001, 0.8331, 0.5596], ["Si", 0.9997, 0.3327, 0.5595], ["C", 0.1667, 0.5, 0.5452], ["C", 0.3333, 0.8333, 0.5452], ["C", 0.1667, 1.0, 0.5452], ["C", 0.3333, 0.3333, 0.5452], ["C", 0.5, 0.6667, 0.5452], ["C", 0.5, 0.1667, 0.5452], ["C", 0.6667, 0.5, 0.5452], ["C", 0.8333, 0.8333, 0.5452], ["C", 0.6667, 1.0, 0.5452], ["C", 0.8333, 0.3333, 0.5452], ["C", 0.0, 0.6667, 0.5452], ["C", 0.0, 0.1667, 0.5452], ["Si", 0.1667, 0.5, 0.5027], ["Si", 0.3333, 0.8333, 0.5027], ["Si", 0.1667, 1.0, 0.5027], ["Si", 0.3333, 0.3333, 0.5027], ["Si", 0.5, 0.6667, 0.5027], ["Si", 0.5, 0.1667, 0.5027], ["Si", 0.6667, 0.5, 0.5027], ["Si", 0.8333, 0.8333, 0.5027], ["Si", 0.6667, 1.0, 0.5027], ["Si", 0.8333, 0.3333, 0.5027], ["Si", 0.0, 0.6667, 0.5027], ["Si", 0.0, 0.1667, 0.5027], ["C", 0.1667, 0.6667, 0.4885], ["C", 0.3333, 0.0, 0.4885], ["C", 0.1667, 0.1667, 0.4885], ["C", 0.3333, 0.5, 0.4885], ["C", 0.5, 0.8333, 0.4885], ["C", 0.5, 0.3333, 0.4885], ["C", 0.6667, 0.6667, 0.4885], ["C", 0.8333, 0.0, 0.4885], ["C", 0.6667, 0.1667, 0.4885], ["C", 0.8333, 0.5, 0.4885], ["C", 0.0, 0.8333, 0.4885], ["C", 0.0, 0.3333, 0.4885], ["Si", 0.1667, 0.6667, 0.4461], ["Si", 0.3333, 0.0, 0.4461], ["Si", 0.1667, 0.1667, 0.4461], ["Si", 0.3333, 0.5, 0.4461], ["Si", 0.5, 0.8333, 0.4461], ["Si", 0.5, 0.3333, 0.4461], ["Si", 0.6667, 0.6667, 0.4461], ["Si", 0.8333, 0.0, 0.4461], ["Si", 0.6667, 0.1667, 0.4461], ["Si", 0.8333, 0.5, 0.4461], ["Si", 0.0, 0.8333, 0.4461], ["Si", 0.0, 0.3333, 0.4461], ["C", 1.0, 0.5, 0.4321], ["C", 0.1667, 0.8333, 0.4321], ["C", 0.0, 0.0, 0.4321], ["C", 0.1667, 0.3333, 0.4321], ["C", 0.3333, 0.6667, 0.4321], ["C", 0.3333, 0.1667, 0.4321], ["C", 0.5, 0.5, 0.4321], ["C", 0.6667, 0.8333, 0.4321], ["C", 0.5, 1.0, 0.4321], ["C", 0.6667, 0.3333, 0.4321], ["C", 0.8333, 0.6667, 0.4321], ["C", 0.8333, 0.1667, 0.4321], ["Si", 1.0, 0.5, 0.3895], ["Si", 0.1667, 0.8333, 0.3895], ["Si", 0.0, 0.0, 0.3895], ["Si", 0.1667, 0.3333, 0.3895], ["Si", 0.3333, 0.6667, 0.3895], ["Si", 0.3333, 0.1667, 0.3895], ["Si", 0.5, 0.5, 0.3895], ["Si", 0.6667, 0.8333, 0.3895], ["Si", 0.5, 1.0, 0.3895], ["Si", 0.6667, 0.3333, 0.3895], ["Si", 0.8333, 0.6667, 0.3895], ["Si", 0.8333, 0.1667, 0.3895], ["C", 0.1667, 0.6667, 0.3753], ["C", 0.3333, 0.0, 0.3753], ["C", 0.1667, 0.1667, 0.3753], ["C", 0.3333, 0.5, 0.3753], ["C", 0.5, 0.8333, 0.3753], ["C", 0.5, 0.3333, 0.3753], ["C", 0.6667, 0.6667, 0.3753], ["C", 0.8333, 0.0, 0.3753], ["C", 0.6667, 0.1667, 0.3753], ["C", 0.8333, 0.5, 0.3753], ["C", 0.0, 0.8333, 0.3753], ["C", 0.0, 0.3333, 0.3753], ["H", 0.1667, 0.6667, 0.3513], ["H", 0.3333, 0.0, 0.3513], ["H", 0.1667, 0.1667, 0.3513], ["H", 0.3333, 0.5, 0.3513], ["H", 0.5, 0.8333, 0.3513], ["H", 0.5, 0.3333, 0.3513], ["H", 0.6667, 0.6667, 0.3513], ["H", 0.8333, 0.0, 0.3513], ["H", 0.6667, 0.1667, 0.3513], ["H", 0.8333, 0.5, 0.3513], ["H", 0.0, 0.8333, 0.3513], ["H", 0.0, 0.3333, 0.3513], ["Si", 0.0052, 0.5034, 0.9996], ["Si", 0.1714, 0.8357, 0.9995], ["Si", 0.9987, 0.9983, 0.9999], ["Si", 0.168, 0.3353, 0.9997], ["Si", 0.3357, 0.6709, 0.9999], ["Si", 0.3345, 0.1691, 0.0005], ["Si", 0.5043, 0.4995, 0.9993], ["Si", 0.6664, 0.8333, 0.0008], ["Si", 0.501, 0.0013, 0.9993], ["Si", 0.6734, 0.3344, 0.0016], ["Si", 0.8385, 0.6658, 0.9979], ["Si", 0.8357, 0.1664, 0.0018], ["C", 0.1696, 0.6693, 0.0144], ["C", 0.3359, 0.002, 0.0138], ["C", 0.1655, 0.1671, 0.0137], ["C", 0.3367, 0.5013, 0.0132], ["C", 0.5018, 0.8361, 0.014], ["C", 0.5043, 0.3344, 0.014], ["C", 0.6702, 0.6668, 0.0132], ["C", 0.834, 0.999, 0.0147], ["C", 0.668, 0.1657, 0.0146], ["C", 0.8378, 0.502, 0.0141], ["C", 0.0026, 0.8337, 0.0132], ["C", 0.0025, 0.3353, 0.014], ["Si", 0.167, 0.6672, 0.0564], ["Si", 0.3337, 0.9999, 0.0563], ["Si", 0.1658, 0.1664, 0.0563], ["Si", 0.3339, 0.5001, 0.0561], ["Si", 0.5001, 0.834, 0.0565], ["Si", 0.5008, 0.3337, 0.0565], ["Si", 0.6675, 0.6663, 0.056], ["Si", 0.8334, 0.9996, 0.0568], ["Si", 0.6663, 0.166, 0.0568], ["Si", 0.8344, 0.501, 0.0564], ["Si", 0.0002, 0.833, 0.056], ["Si", 0.0007, 0.334, 0.0565], ["C", 0.1667, 0.5, 0.0706], ["C", 0.3333, 0.8333, 0.0706], ["C", 0.1667, 1.0, 0.0706], ["C", 0.3333, 0.3333, 0.0706], ["C", 0.5, 0.6667, 0.0706], ["C", 0.5, 0.1667, 0.0706], ["C", 0.6667, 0.5, 0.0706], ["C", 0.8333, 0.8333, 0.0706], ["C", 0.6667, 1.0, 0.0706], ["C", 0.8333, 0.3333, 0.0706], ["C", 0.0, 0.6667, 0.0706], ["C", 0.0, 0.1667, 0.0706], ["Si", 0.1667, 0.5, 0.1132], ["Si", 0.3333, 0.8333, 0.1132], ["Si", 0.1667, 1.0, 0.1132], ["Si", 0.3333, 0.3333, 0.1132], ["Si", 0.5, 0.6667, 0.1132], ["Si", 0.5, 0.1667, 0.1132], ["Si", 0.6667, 0.5, 0.1132], ["Si", 0.8333, 0.8333, 0.1132], ["Si", 0.6667, 1.0, 0.1132], ["Si", 0.8333, 0.3333, 0.1132], ["Si", 0.0, 0.6667, 0.1132], ["Si", 0.0, 0.1667, 0.1132], ["C", 0.1667, 0.6667, 0.1273], ["C", 0.3333, 0.0, 0.1273], ["C", 0.1667, 0.1667, 0.1273], ["C", 0.3333, 0.5, 0.1273], ["C", 0.5, 0.8333, 0.1273], ["C", 0.5, 0.3333, 0.1273], ["C", 0.6667, 0.6667, 0.1273], ["C", 0.8333, 0.0, 0.1273], ["C", 0.6667, 0.1667, 0.1273], ["C", 0.8333, 0.5, 0.1273], ["C", 0.0, 0.8333, 0.1273], ["C", 0.0, 0.3333, 0.1273], ["Si", 0.1667, 0.6667, 0.1698], ["Si", 0.3333, 0.0, 0.1698], ["Si", 0.1667, 0.1667, 0.1698], ["Si", 0.3333, 0.5, 0.1698], ["Si", 0.5, 0.8333, 0.1698], ["Si", 0.5, 0.3333, 0.1698], ["Si", 0.6667, 0.6667, 0.1698], ["Si", 0.8333, 0.0, 0.1698], ["Si", 0.6667, 0.1667, 0.1698], ["Si", 0.8333, 0.5, 0.1698], ["Si", 0.0, 0.8333, 0.1698], ["Si", 0.0, 0.3333, 0.1698], ["C", 1.0, 0.5, 0.1838], ["C", 0.1667, 0.8333, 0.1838], ["C", 0.0, 0.0, 0.1838], ["C", 0.1667, 0.3333, 0.1838], ["C", 0.3333, 0.6667, 0.1838], ["C", 0.3333, 0.1667, 0.1838], ["C", 0.5, 0.5, 0.1838], ["C", 0.6667, 0.8333, 0.1838], ["C", 0.5, 1.0, 0.1838], ["C", 0.6667, 0.3333, 0.1838], ["C", 0.8333, 0.6667, 0.1838], ["C", 0.8333, 0.1667, 0.1838], ["Si", 1.0, 0.5, 0.2263], ["Si", 0.1667, 0.8333, 0.2263], ["Si", 0.0, 0.0, 0.2263], ["Si", 0.1667, 0.3333, 0.2263], ["Si", 0.3333, 0.6667, 0.2263], ["Si", 0.3333, 0.1667, 0.2263], ["Si", 0.5, 0.5, 0.2263], ["Si", 0.6667, 0.8333, 0.2263], ["Si", 0.5, 1.0, 0.2263], ["Si", 0.6667, 0.3333, 0.2263], ["Si", 0.8333, 0.6667, 0.2263], ["Si", 0.8333, 0.1667, 0.2263], ["C", 0.1667, 0.6667, 0.2405], ["C", 0.3333, 0.0, 0.2405], ["C", 0.1667, 0.1667, 0.2405], ["C", 0.3333, 0.5, 0.2405], ["C", 0.5, 0.8333, 0.2405], ["C", 0.5, 0.3333, 0.2405], ["C", 0.6667, 0.6667, 0.2405], ["C", 0.8333, 0.0, 0.2405], ["C", 0.6667, 0.1667, 0.2405], ["C", 0.8333, 0.5, 0.2405], ["C", 0.0, 0.8333, 0.2405], ["C", 0.0, 0.3333, 0.2405], ["H", 0.1667, 0.6667, 0.2645], ["H", 0.3333, 0.0, 0.2645], ["H", 0.1667, 0.1667, 0.2645], ["H", 0.3333, 0.5, 0.2645], ["H", 0.5, 0.8333, 0.2645], ["H", 0.5, 0.3333, 0.2645], ["H", 0.6667, 0.6667, 0.2645], ["H", 0.8333, 0.0, 0.2645], ["H", 0.6667, 0.1667, 0.2645], ["H", 0.8333, 0.5, 0.2645], ["H", 0.0, 0.8333, 0.2645], ["H", 0.0, 0.3333, 0.2645], ["O", 0.3555, 0.8829, 0.8493], ["Y", 0.1363, 0.4729, 0.6853], ["Y", 0.3066, 0.047, 0.9292], ["O", 0.1565, 0.5555, 0.8396], ["Hf", 0.197, 0.7597, 0.7585], ["Hf", 0.0589, 0.2083, 0.8114], ["N", 0.8469, 0.6649, 0.9583], ["Hf", 0.3418, 0.8438, 0.6848], ["O", 0.1777, 0.8396, 0.9625], ["O", 0.0804, 0.2363, 0.7187], ["O", 0.8835, 0.6498, 0.7116], ["Hf", 0.1607, 0.1656, 0.6834], ["O", 0.466, 0.5436, 0.7833], ["O", 0.8776, 0.9581, 0.9043], ["O", 0.1666, 0.3401, 0.9622], ["O", 0.829, 0.1674, 0.6536], ["O", 0.1677, 0.6192, 0.9029], ["O", 0.5431, 0.8147, 0.883], ["O", 0.1904, 0.7201, 0.7137], ["O", 0.6442, 0.3161, 0.651], ["Y", 0.8825, 0.7758, 0.8074], ["O", 0.3303, 0.1759, 0.9646], ["O", 0.8023, 0.8591, 0.7005], ["Y", 0.346, 0.3942, 0.741], ["O", 0.7729, 0.3283, 0.7668], ["O", 0.1589, 0.319, 0.6536], ["O", 0.3285, 0.6734, 0.6547], ["O", 0.5122, 0.4433, 0.8535], ["O", 0.832, 0.6597, 0.652], ["Hf", 0.8016, 0.8096, 0.9384], ["O", 0.4232, 0.0319, 0.7104], ["O", 0.5389, 0.2127, 0.9152], ["Hf", 0.5842, 0.6562, 0.8672], ["N", 0.327, 0.6931, 0.7723], ["O", 0.5069, 0.4949, 0.962], ["O", 0.1664, 0.8335, 0.6556], ["O", 0.0929, 0.9834, 0.7092], ["O", 0.0878, 0.876, 0.8306], ["Y", 0.7666, 0.0245, 0.8726], ["Y", 0.5257, 0.6422, 0.6827], ["Y", 0.0497, 0.9639, 0.873], ["O", 0.7768, 0.8038, 0.8483], ["N", 0.0398, 0.3637, 0.7847], ["Y", 0.8209, 0.4662, 0.681], ["O", 0.0001, 0.5021, 0.6515], ["O", 0.6552, 0.8319, 0.6517], ["O", 0.8339, 0.163, 0.9649], ["O", 0.6389, 0.3268, 0.7119], ["O", 0.6562, 0.6481, 0.9089], ["O", 0.0057, 0.6543, 0.7807], ["Hf", 0.9499, 0.8164, 0.6836], ["O", 0.4856, 0.1886, 0.8088], ["O", 0.7729, 0.7692, 0.7651], ["Y", 0.9592, 0.4138, 0.879], ["O", 0.3438, 0.5055, 0.887], ["O", 0.5042, 0.8245, 0.7053], ["Hf", 0.6751, 0.1696, 0.9382], ["O", 0.5004, 0.3366, 0.7622], ["Y", 0.9242, 0.9766, 0.743], ["Hf", 0.4839, 0.2026, 0.683], ["O", 0.9938, 0.0227, 0.7904], ["Hf", 0.5044, 0.3879, 0.8088], ["Y", 0.714, 0.0039, 0.6872], ["Hf", 0.9018, 0.4468, 0.8009], ["Y", 0.5262, 0.1535, 0.7581], ["O", 0.3509, 0.2578, 0.7045], ["Hf", 0.2875, 0.5438, 0.805], ["O", 0.0088, 0.001, 0.6531], ["N", 0.8253, 0.1973, 0.9045], ["Hf", 0.0384, 0.6682, 0.933], ["O", 0.5686, 0.5792, 0.7265], ["O", 0.8404, 0.3462, 0.8384], ["O", 0.3041, 0.9586, 0.7763], ["O", 0.668, 0.8321, 0.9637], ["O", 0.5063, 0.0132, 0.9617], ["N", 0.7668, 0.0614, 0.74], ["O", 0.0974, 0.8573, 0.908], ["Y", 0.7232, 0.537, 0.7487], ["O", 0.4948, 0.0094, 0.6544], ["Y", 0.0022, 0.1683, 0.9322], ["Y", 0.5531, 0.7493, 0.7528], ["O", 0.7327, 0.5226, 0.8023], ["Hf", 0.3049, 0.9995, 0.8245], ["Y", 0.3435, 0.5225, 0.9374], ["Y", 0.6575, 0.4565, 0.9286], ["O", 0.4976, 0.4816, 0.6516], ["O", 0.6922, 0.3337, 0.9646], ["O", 0.4379, 0.6579, 0.8359], ["O", 0.9775, 0.989, 0.9625], ["O", 0.201, 0.187, 0.9061], ["O", 0.0155, 0.5172, 0.9631], ["Hf", 0.2711, 0.3006, 0.8663], ["O", 0.3401, 0.6778, 0.9636], ["O", 0.9406, 0.4003, 0.711], ["N", 0.0323, 0.1823, 0.8565], ["O", 0.317, 0.1592, 0.652], ["Hf", 0.9139, 0.2735, 0.7449], ["O", 0.8687, 0.5198, 0.9062], ["Hf", 0.3181, 0.6993, 0.8684], ["N", 0.2731, 0.3273, 0.8157], ["O", 0.3223, 0.5269, 0.7093], ["O", 0.2844, 0.1186, 0.8571]]}, "definitions": "The barrier for holes is the channel's valence edge less the insulator's, and that for electrons is the insulator's conduction edge less the channel's. By our own rule, the glass's valence edge passes over one filled level for every 20 anions, which in oxides usually puts it 0.2 to 0.7 eV under the highest, and with nitrogen can put it further. Its conduction edge passes over up to as many empty levels that are spread over fewer than ten atoms.", "run_times": ["r²SCAN and HSE06 on the channel's crystal (8 atoms): 8 s on 16 vCPUs (Intel Xeon).", "melt, quench and vibrations of the glass with PET-MAD, 6 runs (96 atoms): 2,187 to 2,296 s each on 4 vCPUs (AMD EPYC).", "r²SCAN relaxation of the glass in the DFT code, 6 runs (96 atoms): 299 to 790 s each on 16 vCPUs (AMD EPYC).", "levels of the glass in the DFT code, once with HSE06 and twice with dielectric-dependent PBE0, 6 runs (96 atoms): 404 to 632 s each on 16 vCPUs (AMD EPYC, Intel Xeon).", "melt and quench of the insulator on the channel with PET-MAD, 10 runs (270 atoms): 1,047 to 4,029 s each on 16 vCPUs (AMD EPYC).", "r²SCAN relaxation of the stack in the DFT code, 10 runs (366 atoms): 228 to 447 s each on 16 vCPUs (AMD EPYC, Intel Xeon)."]}